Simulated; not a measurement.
{"formula": "Cs3Y2PuTe6", "space_group": "C2/m", "property": "Bader charges", "method": {"name": "r²SCAN+rVV10, with Bader's analysis of the density", "program": "our DFT code", "known_error": "In our tests on over 100 crystals, our DFT code's and VASP's mean charges of an element differed by 0.01 e in the median, and by about 0.3 e at most, in perchlorates, where our DFT code's match a calculation with all the electrons."}, "notes": ["A Bader charge is not an oxidation state: in a salt it's usually smaller, and in an alloy it also counts how the atoms share the space.", "Our own script averages the atoms' charges, and gives any maximum of the density on a bond between two like atoms of a non-metal or metalloid to those atoms.", "The values leave out spin–orbit coupling.", "The remaining notes are on the crystal's structure and ground state.", "A partly filled 5f shell has several states in r²SCAN, and a calculation can end in one that is up to 0.1 eV per atom above the lowest, with another gap and another ranking of the magnetic orders.", "With moments on an open 5f shell, the gap in r²SCAN+rVV10 was typically one to two thirds of HSE06's in our tests, both without spin–orbit coupling, which may narrow them.", "r²SCAN+rVV10 can choose the wrong magnetic order, or give one to a crystal that really has none."], "caution": "The crystal's structure or ground state is in some doubt; see the notes after the results.", "values": {"mean_charges_e": {"Cs": 0.76, "Y": 1.89, "Pu": 1.63, "Te": -1.28}, "mean_basin_volumes_Å3": {"Cs": 40.1, "Y": 16.8, "Pu": 23.6, "Te": 49.5}}, "structure": {"cell": {"a": 7.891, "b": 13.606, "c": 9.22, "beta": 106.54}, "sites": [["Cs", "2a", 0, 0, 0], ["Cs", "4g", 0, 0.3347, 0], ["Y", "4h", 0, 0.1668, 0.5], ["Pu", "2d", 0, 0.5, 0.5], ["Te", "4i", 0.2251, 0, 0.6917], ["Te", "8j", 0.2335, 0.331, 0.6922]], "relaxed_in": "r²SCAN+rVV10", "starting_structure": "a calculated one from the Alexandria database"}, "ground_state": {"method": "r²SCAN+rVV10", "program": "our DFT code", "energy_above_hull_meV_per_atom": 1, "magnetic_order": "ferromagnetic", "kind_of_order_is_decided_in_this_method": false}, "notes_on_the_results": {"notes": ["The remaining notes are on the crystal's structure and ground state.", "The ground state's moments on plutonium are the spins alone, without the orbital moments that spin–orbit coupling brings. The real moments on plutonium, and their order, may be quite different, or they may vanish.", "The magnetic order is undecided, since the lowest states are too close to rank with confidence.", "The gap depends on the order: in r²SCAN+rVV10 and on the same k-points, another state, with opposed spins and no net moment, has a gap that is 0.15 eV wider."]}, "run_times": {"this_property": ["Our DFT code, r²SCAN+rVV10 single point with Bader charges (12 atoms, 96 k-points, spin-polarised): 2.1 min on 16 vCPUs (Intel Xeon)."]}}